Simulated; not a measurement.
{"formula": "MgCuSn", "space_group": "F-43m", "property": "plasma frequency and Fermi velocity", "method": {"name": "r²SCAN", "program": "The DFT code and BoltzTraP2 26.3.1", "known_error": "In our tests on 28 metals, its plasma frequencies missed the measured ones by 13% in the median and were mostly too high, most of all in the magnets Fe and FeSn, at 1.7 and 2.6 times the measured."}, "notes": ["BoltzTraP2 interpolated the bands from 120 irreducible k-points. The sums over the Fermi surface are at 300 K, without spin–orbit coupling. The plasma frequency is Drude's, unscreened. All electrons are taken to have one mean free path λ, which isn't calculated. Correlations that make electrons heavier are left out."], "caution": "The crystal's structure or ground state is in some doubt; see the notes after the results.", "structure": {"cell": {"a": 6.178}, "sites": [["Mg", "4a", 0, 0, 0], ["Cu", "4c", 0.25, 0.25, 0.25], ["Sn", "4b", 0.5, 0.5, 0.5]], "relaxed_in": "r²SCAN", "starting_structure": "a calculated one from the Materials Project"}, "values": {"plasma_frequency_eV": 7.17, "rms_fermi_velocity_1e5_m_per_s": 10.8, "resistivity_times_mean_free_path_1e-16_ohm_m2": 10.7}, "ground_state": {"method": "r²SCAN", "program": "dft", "energy_above_hull_meV_per_atom": 0, "magnetic_order": "none"}, "notes_on_the_results": {"notes": ["The remaining notes are on the crystal's structure and ground state.", "Learned potentials relaxed some other structures of this formula and put them higher, and DFT didn't calculate them, so one may still be lower."]}, "run_times": {"this_property": ["r²SCAN single point with band energies, 3 runs (3 atoms, 9×9×9 k-mesh): from 8 s (bands at 56 k-points) to 19 s (bands at 320 k-points) on 4 vCPUs (Intel Xeon), summing to 37 s.", "BoltzTraP2, band interpolation and Boltzmann transport, 2 runs (3 atoms, 3 bands): 6 s (120 irreducible k-points) and 7 s (56 irreducible k-points) on 4 vCPUs (AMD EPYC).", "Together these used 3.3 vCPU-minutes."]}}